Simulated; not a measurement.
{"formula": "Ca2RhIr2", "space_group": "Immm", "property": "Mössbauer parameters", "of": {"nucleus": "193Ir"}, "method": {"name": "r²SCAN", "program": "dft", "known_error": "These runs use the DFT code's usual PAW data, as the ground state did."}, "notes": ["The hyperfine field rests on the calculated magnetic order, leaves out its orbital and dipolar parts, which can be as large, and isn't given as a value. It has hardly been tested at this nucleus, and may be several times off.", "Spin–orbit coupling is left out, which can move the gradients at and beside Ir. In our tests it moved some heavy elements' by next to nothing, and Bi's in Bi₂Se₃ by over half.", "The gradients are those of the magnetic state, whose order, uneven filling of the orbitals or slight distortion can give a site a gradient or an asymmetry that the structure's symmetry forbids.", "The remaining notes are on the crystal's structure and ground state.", "The magnetic orders were compared without spin–orbit coupling, which is strong on Rh, and can change which is lowest.", "r²SCAN can give a metal moments that are too large, or that the real one lacks, and can choose the wrong order."], "caution": "The crystal's structure or ground state is in some doubt; see the notes after the results.", "values": {"sites": {"Ir": {"isomer_shift_mm_per_s": 2.38, "quadrupole_splitting_mm_per_s": -2.73, "Vzz_1e21_V_per_m2": -17.6, "asymmetry": 0.15, "Vzz_axis": "along a", "contact_hyperfine_field_T": null}}}, "structure": {"cell": {"a": 4.613, "b": 4.925, "c": 9.056}, "sites": [["Ca", "4i", 0, 0, 0.3067], ["Rh", "2b", 0, 0.5, 0.5], ["Ir", "4g", 0, 0.2551, 0]], "relaxed_in": "r²SCAN", "starting_structure": "a calculated one from the Alexandria database"}, "ground_state": {"method": "r²SCAN", "program": "dft", "energy_above_hull_meV_per_atom": 45, "magnetic_order": "antiferromagnetic", "kind_of_order_is_decided_in_this_method": false}, "notes_on_the_results": {"notes": ["The parameters are for atoms at rest. Velocities are for the γ ray of 73 keV. The splitting has the sign of eQVzz, for the ground level's tabulated quadrupole moment Q of +751 mb (Stone, IAEA, INDC(NDS)-0833, 2021).", "At Ir the calculation gives a contact hyperfine field of size 1.2 T.", "By Löwdin's projections in the DFT code, Ir's d orbitals hold 8.01 electrons, and dxy + dx²−y² − (dxz + dyz)/2 − dz² is −0.12, with z along the axis of Vzz. These counts move charge from anions to cations, so they compare only between sites with like neighbours, and to about 0.03 electron. A positive imbalance makes Vzz more positive, but uneven p orbitals, which aren't counted, often outweigh it.", "The isomer shift is against Ir metal, from the density at the nucleus by a straight line that is fitted to the measured shifts of 7 sites. So few sites make the known error itself unsure, and five of them are complex ions, which we calculated in salts of our own choice.", "The remaining notes are on the crystal's structure and ground state.", "The magnetic order is undecided, since the lowest states are too close to rank with confidence."]}, "run_times": {"this_property": ["r²SCAN single point with electric field gradients (10 atoms, 2,268 k-points, spin-polarised): 4.7 min on 16 vCPUs (Intel Xeon).", "r²SCAN single point with electric field gradients on a coarser k-mesh as a check (10 atoms, 980 k-points, spin-polarised): 2.7 min on 16 vCPUs (Intel Xeon).", "r²SCAN single point (10 atoms, 512 k-points, spin-polarised): 65 s on 16 vCPUs (Intel Xeon).", "Together these used 2.3 vCPU-hours."]}}